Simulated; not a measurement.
{"formula": "Mn2O3", "space_group": "C2/c", "property": "band gap", "method": {"name": "HSE06, without phonons or spin–orbit coupling", "program": "dft", "known_error": "In our tests on 44 magnetic insulators of 3d metals, HSE06 missed the measured gap, mostly an edge of absorption, by 0.7 eV on average, and was usually too wide."}, "notes": ["HSE06's band edges were sought on its k-mesh, at points where the ground state's bands lie at or near their edges, and where its own levels pointed to a narrower gap. So a place that symmetry doesn't fix is usually taken from those bands, and is only rough.", "Coordinates of k are in the reciprocal axes of the conventional cell.", "The remaining notes are on the crystal's structure and ground state.", "r²SCAN+U can choose the wrong magnetic order, or give one to a crystal that really has none.", "With a U, an order of the d orbitals can distort a crystal far more than it really does."], "caution": "The crystal's structure or ground state is in some doubt; see the notes after the results.", "values": {"band_gap_eV": 2.47, "gap_type": "indirect", "valence_top_at": "near k = (0.89, 0, −0.17)", "conduction_bottom_at": "near k = (0.57, 0, −0.61)", "least_direct_gap_eV": 2.57, "least_direct_gap_at": "zone-boundary point k = (1, 0, 0)", "sizes_of_the_largest_moments_within_atomic_spheres_μB": {"Mn": 3.28}}, "measured": ["Measured on Mn2O3 (ζ, perovskite, P-1): band gap 0.45 eV (direct).", "Measured on Mn2O3 (Pbca): ordered moment 4.2 μB (for Mn, 2 K, neutron powder diffraction)."], "structure": {"cell": {"a": 8.312, "b": 5.408, "c": 5.385, "beta": 120.97}, "sites": [["Mn", "8f", 0.0944, 0.2461, 0.0464], ["O", "4e", 0, 0.4132, 0.25], ["O", "8f", 0.1535, 0.1212, 0.7563]], "relaxed_in": "r²SCAN+U (U = 1.7 eV on Mn)", "starting_structure": "a calculated one from the Open Quantum Materials Database"}, "ground_state": {"method": "r²SCAN+U", "program": "dft", "energy_above_hull_meV_per_atom": 42, "band_gap_eV": 1.07, "magnetic_order": "antiferromagnetic"}, "notes_on_the_results": {"notes": ["The remaining notes are on the crystal's structure and ground state.", "The crystal's relaxation began in space group R-3c with 10 atoms in the primitive cell, and didn't keep that symmetry.", "The crystal lies 42 meV per atom above another structure of this formula, a measured one (COD 9007520) in space group Pbca.", "Against the structure on which the magnetic orders were first compared, the lowest one's relaxation strains the crystal by up to 6.1% and shifts atoms by up to 0.17 Å."]}, "run_times": {"this_property": ["HSE06 single point with band energies (10 atoms, 75 k-points, bands at 7 k-points, spin-polarised): 55 s on 16 vCPUs (Intel Xeon)."]}}